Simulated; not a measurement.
{"material": "amorphous Si₀.₉Hf₀.₁O₂ on Si", "family": "amorphous insulators on silicon, germanium and other cubic channels", "design": {"channel": "Si", "host": "Si", "guest": "Hf", "share": 0.1, "nitrogen": 0}, "what": "one periodic stack of amorphous Si₀.₉Hf₀.₁O₂ and Si(001), with two interfaces", "formula": "Hf4O100Si126", "method": "A stack is periodic, with two abrupt interfaces on Si(001), and has no native oxide, interlayer, hydrogen or fixed charge. The insulator has just enough extra anions to take the electrons of the faces' cut bonds. The insulator was melted and quenched between the faces by the learned potential PET-MAD, with every mass set to 25 u, under restraints that keep the channel whole, its back bonds free of anions, the anions apart and the film unpolarised. Then r²SCAN relaxed it for up to about eight steps at one k-point, with the channel's inner planes held, and lined up the two sides by the potentials at their atoms. The insulator's edges are medians over 6 cells of the glass alone, which PET-MAD quenched and r²SCAN relaxed. They are from PBE0 with 1/ε∞ of exact exchange, in one snapshot of PET-MAD's zero-point and 300 K vibrations. The channel's edges are HSE06's at r²SCAN's lattice, with the valence edge raised as spin–orbit coupling raises r²SCAN's. The code is our DFT code, but for the channel's lattice and spin–orbit shift and the glass's ε∞, which are VASP's.", "check_against_measurements": {"summary": "This method failed its check, against internal photoemission from one group on 12 channels and photoemission from seven groups on silicon. Between channels, a change in the insulator's conduction edge over the channel's valence edge was 0.68 eV off (root mean square), where 0.5 was allowed and predicting no change gives 0.70. A change of insulator was 0.69 eV off for electrons, against 0.64, and 0.87 for holes, against 0.92. Without silica, both were about twice as far off as predicting no change. Against internal photoemission, the conduction edges of insulators other than silica lay 0.5 eV too low on silicon, on average, and 0.5 eV too high on germanium. Barriers for holes were 0.7 eV too high on average, and Al₂O₃'s and HfO₂'s on silicon 0.9 to 2.3 eV too high. Nine of the alloy channels weren't compared, SiGe among them. The channel's gap, which the barrier for electrons subtracts, is unchecked, as are the density, the permittivity and the bonds.", "properties": {}}, "caveats": ["The potential feels no long-range field, and it sets where the ions near the interface end up, and so the interface's dipole. Melting eight pairs again in r²SCAN moved their mean barriers by up to 0.7 eV, and the standard errors leave that out.", "A stack has a gap if r²SCAN gives it over 0.3 eV at its one k-point. The others are averaged in, and the mean is unsound if they are the majority.", "By our own rule, a cell is partly crystallised if its cations' strongest Bragg peak is over half a perfect crystal's. Glassy ones have 0.15 to 0.4 of it, and some lie between.", "The hybrid's gaps of these glasses can miss those of real films by about 2 eV either way. Silica's is 9.9 eV against a measured 8.9 (Afanas'ev and Stesmans, 2000)."], "against_photoemission": "This very pair wasn't compared. In the check's SiO₂ on Si, the insulator's conduction edge over the channel's valence edge is 0.11 eV below the median of 3 series of measurements (whose values span 0.2 eV), and the barrier for holes is 1.13 eV above the median of 5 series of measurements (whose values span 0.5 eV). This design may miss by another amount.", "this_stack": {"electron_barrier_ev": 2.014, "hole_barrier_ev": 6.001, "r2scan_gap_at_one_k_point_ev": 0.818}, "mean_of_all_stacks": {"electron_barrier_ev": 2.596, "hole_barrier_ev": 5.419, "percent_with_a_gap": 80.0}, "partly_crystallised": false, "strongest_bragg_peak_of_the_cations": 0.171, "mean_atom_of_the_channel_faces": {"bonds_to_insulator_anions": 2.0, "bonds_to_insulator_cations": 0.0, "bonds_along_the_face": 0.125, "share_with_under_four_bonds": 0.0}, "largest_force_left_ev_angstrom": 0.137, "quench_ps": 13.8, "structure_from_learned_potential": {"lattice_angstrom": [[10.88, 0.0, 0.0], [0.0, 10.88, 0.0], [0.0, 0.0, 31.681]], "sites_fractional": [["Si", 0.994, 0.0, 0.4403], ["Si", 0.285, 0.2902, 0.4321], ["Si", 0.9962, 0.4803, 0.4391], ["Si", 0.2961, 0.8111, 0.4212], ["Si", 0.4526, 0.9732, 0.4157], ["Si", 0.7669, 0.2735, 0.4461], ["Si", 0.4956, 0.4911, 0.4168], ["Si", 0.6897, 0.7021, 0.4369], ["Si", 0.1238, 0.3766, 0.3898], ["Si", 0.3586, 0.1343, 0.3814], ["Si", 0.1138, 0.8814, 0.3882], ["Si", 0.369, 0.6343, 0.3825], ["Si", 0.6327, 0.3613, 0.3812], ["Si", 0.8743, 0.1299, 0.3907], ["Si", 0.6217, 0.8657, 0.3881], ["Si", 0.8682, 0.6171, 0.3957], ["Si", 0.0009, 0.2483, 0.3456], ["Si", 0.2381, 0.9992, 0.3421], ["Si", 0.9921, 0.7451, 0.3476], ["Si", 0.2439, 0.5001, 0.3438], ["Si", 0.4986, 0.2466, 0.341], ["Si", 0.7522, 0.9993, 0.3469], ["Si", 0.5022, 0.7503, 0.3413], ["Si", 0.7543, 0.5008, 0.3445], ["Si", 0.125, 0.125, 0.3005], ["Si", 0.375, 0.375, 0.3005], ["Si", 0.125, 0.625, 0.3005], ["Si", 0.375, 0.875, 0.3005], ["Si", 0.625, 0.125, 0.3005], ["Si", 0.875, 0.375, 0.3005], ["Si", 0.625, 0.625, 0.3005], ["Si", 0.875, 0.875, 0.3005], ["Si", 0.0, 0.0, 0.2576], ["Si", 0.25, 0.25, 0.2576], ["Si", 0.0, 0.5, 0.2576], ["Si", 0.25, 0.75, 0.2576], ["Si", 0.5, 0.0, 0.2576], ["Si", 0.75, 0.25, 0.2576], ["Si", 0.5, 0.5, 0.2576], ["Si", 0.75, 0.75, 0.2576], ["Si", 0.125, 0.375, 0.2146], ["Si", 0.375, 0.125, 0.2146], ["Si", 0.125, 0.875, 0.2146], ["Si", 0.375, 0.625, 0.2146], ["Si", 0.625, 0.375, 0.2146], ["Si", 0.875, 0.125, 0.2146], ["Si", 0.625, 0.875, 0.2146], ["Si", 0.875, 0.625, 0.2146], ["Si", 0.0, 0.25, 0.1717], ["Si", 0.25, 0.0, 0.1717], ["Si", 0.0, 0.75, 0.1717], ["Si", 0.25, 0.5, 0.1717], ["Si", 0.5, 0.25, 0.1717], ["Si", 0.75, 0.0, 0.1717], ["Si", 0.5, 0.75, 0.1717], ["Si", 0.75, 0.5, 0.1717], ["Si", 0.125, 0.125, 0.1288], ["Si", 0.375, 0.375, 0.1288], ["Si", 0.125, 0.625, 0.1288], ["Si", 0.375, 0.875, 0.1288], ["Si", 0.625, 0.125, 0.1288], ["Si", 0.875, 0.375, 0.1288], ["Si", 0.625, 0.625, 0.1288], ["Si", 0.875, 0.875, 0.1288], ["Si", 0.0069, 0.9949, 0.0868], ["Si", 0.254, 0.2512, 0.0834], ["Si", 0.0074, 0.4952, 0.0827], ["Si", 0.2554, 0.7445, 0.0852], ["Si", 0.5043, 0.9965, 0.0853], ["Si", 0.7547, 0.2486, 0.0865], ["Si", 0.5016, 0.4992, 0.0888], ["Si", 0.7543, 0.7446, 0.084], ["Si", 0.13, 0.3725, 0.0356], ["Si", 0.3955, 0.1328, 0.0422], ["Si", 0.1358, 0.8718, 0.043], ["Si", 0.3834, 0.6175, 0.0435], ["Si", 0.6301, 0.381, 0.0479], ["Si", 0.8876, 0.128, 0.0456], ["Si", 0.6211, 0.8663, 0.0412], ["Si", 0.8923, 0.6266, 0.0392], ["Si", 0.0355, 0.2061, 0.9963], ["Si", 0.2583, 0.0108, 0.0058], ["Si", 0.9892, 0.7838, 0.9955], ["Si", 0.2845, 0.4821, 0.997], ["Si", 0.5003, 0.285, 0.9992], ["Si", 0.7735, 0.9849, 0.0096], ["Si", 0.5285, 0.7071, 0.9973], ["Si", 0.7462, 0.5082, 0.0044], ["O", 0.7403, 0.3628, 0.7852], ["Si", 0.6961, 0.3927, 0.594], ["Si", 0.3761, 0.5169, 0.5416], ["O", 0.381, 0.2598, 0.6263], ["O", 0.1446, 0.2782, 0.6089], ["Si", 0.9451, 0.1425, 0.8246], ["Hf", 0.2168, 0.1298, 0.786], ["Hf", 0.3131, 0.9518, 0.9045], ["O", 0.8391, 0.9367, 0.7471], ["O", 0.6453, 0.3481, 0.4665], ["O", 0.2157, 0.8576, 0.8185], ["O", 0.5386, 0.1759, 0.6823], ["O", 0.3291, 0.455, 0.8108], ["O", 0.2424, 0.2446, 0.4798], ["O", 0.3863, 0.3762, 0.9863], ["Si", 0.3255, 0.2306, 0.8857], ["O", 0.4723, 0.8412, 0.6821], ["Si", 0.3216, 0.8579, 0.7811], ["Si", 0.8403, 0.3006, 0.754], ["O", 0.1442, 0.0366, 0.9012], ["O", 0.8766, 0.623, 0.7005], ["O", 0.5591, 0.4645, 0.8297], ["Si", 0.4717, 0.0731, 0.5055], ["O", 0.4411, 0.7843, 0.7954], ["Si", 0.1883, 0.6532, 0.4822], ["Si", 0.3384, 0.6523, 0.9225], ["O", 0.4505, 0.9157, 0.862], ["O", 0.2511, 0.4392, 0.6539], ["O", 0.7621, 0.2166, 0.7213], ["Si", 0.0865, 0.1736, 0.9066], ["O", 0.1137, 0.5479, 0.7137], ["O", 0.7515, 0.0705, 0.6551], ["Si", 0.537, 0.8374, 0.831], ["O", 0.39, 0.1216, 0.9098], ["O", 0.262, 0.2783, 0.7558], ["Si", 0.7201, 0.9628, 0.9235], ["O", 0.411, 0.349, 0.8806], ["O", 0.74, 0.799, 0.6584], ["O", 0.8517, 0.6178, 0.5299], ["O", 0.0291, 0.5138, 0.5729], ["O", 0.0174, 0.775, 0.9447], ["Si", 0.6776, 0.1199, 0.6958], ["Si", 0.2667, 0.3558, 0.6129], ["Si", 0.6054, 0.7662, 0.6792], ["O", 0.3907, 0.5854, 0.88], ["O", 0.7422, 0.2732, 0.8948], ["O", 0.3448, 0.4883, 0.7279], ["O", 0.4195, 0.6228, 0.5755], ["O", 0.2663, 0.7713, 0.9089], ["O", 0.6513, 0.8379, 0.935], ["O", 0.9215, 0.4029, 0.731], ["Si", 0.0744, 0.1561, 0.595], ["O", 0.7016, 0.7505, 0.4855], ["O", 0.0054, 0.469, 0.4919], ["O", 0.4853, 0.0674, 0.4548], ["O", 0.3033, 0.6589, 0.6718], ["O", 0.0101, 0.2094, 0.8633], ["O", 0.837, 0.6855, 0.9008], ["O", 0.5616, 0.6561, 0.6481], ["Si", 0.4044, 0.1781, 0.6658], ["O", 0.1156, 0.0515, 0.6295], ["Si", 0.5524, 0.6112, 0.5988], ["O", 0.2607, 0.5595, 0.9532], ["O", 0.8074, 0.1082, 0.8349], ["Si", 0.1732, 0.0135, 0.6736], ["O", 0.7857, 0.4148, 0.9657], ["O", 0.4935, 0.4539, 0.5195], ["O", 0.0289, 0.8263, 0.7704], ["O", 0.7735, 0.1601, 0.4791], ["Si", 0.5824, 0.3365, 0.5126], ["O", 0.6489, 0.0472, 0.8894], ["O", 0.9323, 0.6805, 0.6233], ["O", 0.8046, 0.8546, 0.549], ["O", 0.1247, 0.5931, 0.4409], ["O", 0.8584, 0.9301, 0.9062], ["O", 0.987, 0.4577, 0.653], ["Si", 0.9767, 0.904, 0.7303], ["Si", 0.9741, 0.5085, 0.7006], ["O", 0.112, 0.0517, 0.4681], ["O", 0.6273, 0.4853, 0.9117], ["O", 0.7153, 0.2745, 0.6238], ["Si", 0.8737, 0.7361, 0.6659], ["O", 0.3267, 0.9433, 0.9674], ["O", 0.6525, 0.6195, 0.9855], ["O", 0.7481, 0.0903, 0.5686], ["O", 0.6048, 0.7254, 0.8543], ["O", 0.5848, 0.5933, 0.4413], ["O", 0.2877, 0.5643, 0.5052], ["O", 0.0448, 0.0285, 0.8118], ["Si", 0.0681, 0.873, 0.8172], ["O", 0.6449, 0.9041, 0.8012], ["O", 0.649, 0.7725, 0.7295], ["O", 0.15, 0.1095, 0.9936], ["O", 0.3956, 0.3926, 0.4389], ["O", 0.0836, 0.6864, 0.5172], ["O", 0.3028, 0.4151, 0.5694], ["O", 0.8797, 0.3677, 0.4395], ["Si", 0.788, 0.1483, 0.6117], ["O", 0.0839, 0.0135, 0.717], ["O", 0.9686, 0.8367, 0.6854], ["O", 0.8917, 0.9427, 0.4705], ["Si", 0.2494, 0.5347, 0.6923], ["Si", 0.7517, 0.7261, 0.5342], ["O", 0.9956, 0.2068, 0.9463], ["Si", 0.6833, 0.3614, 0.9312], ["O", 0.241, 0.8867, 0.6647], ["Si", 0.1976, 0.1175, 0.5033], ["O", 0.803, 0.489, 0.6034], ["O", 0.1983, 0.2727, 0.9089], ["Si", 0.3312, 0.7938, 0.6893], ["O", 0.73, 0.0479, 0.9656], ["Hf", 0.7555, 0.0019, 0.5144], ["Si", 0.6953, 0.1642, 0.8636], ["O", 0.4967, 0.3329, 0.7653], ["Si", 0.9313, 0.7995, 0.9028], ["O", 0.3334, 0.0045, 0.7703], ["Si", 0.3572, 0.3904, 0.7656], ["O", 0.2908, 0.1092, 0.6857], ["O", 0.6951, 0.349, 0.5458], ["O", 0.4677, 0.6917, 0.9485], ["O", 0.282, 0.7924, 0.7376], ["O", 0.6296, 0.0123, 0.7263], ["Si", 0.4226, 0.4686, 0.8513], ["O", 0.5855, 0.2754, 0.957], ["O", 0.281, 0.1807, 0.8382], ["O", 0.2635, 0.7772, 0.4705], ["O", 0.6489, 0.6763, 0.5676], ["O", 0.5732, 0.9763, 0.5206], ["O", 0.9453, 0.2216, 0.7808], ["Hf", 0.6583, 0.6672, 0.9088], ["O", 0.9331, 0.1776, 0.6066], ["O", 0.1129, 0.1272, 0.5466], ["Si", 0.9916, 0.573, 0.5272], ["O", 0.57, 0.4631, 0.6051], ["O", 0.0067, 0.813, 0.8577], ["O", 0.3256, 0.0485, 0.517], ["O", 0.8768, 0.8816, 0.998], ["Si", 0.6006, 0.3456, 0.8024], ["Si", 0.9394, 0.5337, 0.6122], ["O", 0.597, 0.2203, 0.8304], ["O", 0.5047, 0.2122, 0.5208], ["Si", 0.6915, 0.9008, 0.7529]]}, "structure_after_r2scan": {"lattice_angstrom": [[10.88, 0.0, 0.0], [0.0, 10.88, 0.0], [0.0, 0.0, 31.681]], "sites_fractional": [["Si", 0.9884, 0.0052, 0.4445], ["Si", 0.2769, 0.2976, 0.4327], ["Si", 0.9857, 0.4809, 0.436], ["Si", 0.2886, 0.8061, 0.4194], ["Si", 0.4455, 0.9633, 0.4193], ["Si", 0.7429, 0.2999, 0.4459], ["Si", 0.4841, 0.4956, 0.4145], ["Si", 0.6782, 0.7044, 0.4351], ["Si", 0.1203, 0.3787, 0.3892], ["Si", 0.3611, 0.1347, 0.3874], ["Si", 0.1061, 0.8837, 0.3883], ["Si", 0.36, 0.6355, 0.3792], ["Si", 0.6268, 0.3598, 0.383], ["Si", 0.8931, 0.1136, 0.3871], ["Si", 0.6145, 0.8667, 0.3881], ["Si", 0.8591, 0.6196, 0.3959], ["Si", 0.0041, 0.2497, 0.3446], ["Si", 0.2395, 0.0036, 0.3444], ["Si", 0.9879, 0.7443, 0.3475], ["Si", 0.2406, 0.4967, 0.3423], ["Si", 0.4952, 0.2429, 0.3424], ["Si", 0.7486, 0.9966, 0.3469], ["Si", 0.5001, 0.7491, 0.3404], ["Si", 0.7502, 0.4982, 0.3449], ["Si", 0.125, 0.125, 0.3005], ["Si", 0.375, 0.375, 0.3005], ["Si", 0.125, 0.625, 0.3005], ["Si", 0.375, 0.875, 0.3005], ["Si", 0.625, 0.125, 0.3005], ["Si", 0.875, 0.375, 0.3005], ["Si", 0.625, 0.625, 0.3005], ["Si", 0.875, 0.875, 0.3005], ["Si", 0.0, 0.0, 0.2576], ["Si", 0.25, 0.25, 0.2576], ["Si", 0.0, 0.5, 0.2576], ["Si", 0.25, 0.75, 0.2576], ["Si", 0.5, 0.0, 0.2576], ["Si", 0.75, 0.25, 0.2576], ["Si", 0.5, 0.5, 0.2576], ["Si", 0.75, 0.75, 0.2576], ["Si", 0.125, 0.375, 0.2146], ["Si", 0.375, 0.125, 0.2146], ["Si", 0.125, 0.875, 0.2146], ["Si", 0.375, 0.625, 0.2146], ["Si", 0.625, 0.375, 0.2146], ["Si", 0.875, 0.125, 0.2146], ["Si", 0.625, 0.875, 0.2146], ["Si", 0.875, 0.625, 0.2146], ["Si", 0.0, 0.25, 0.1717], ["Si", 0.25, 0.0, 0.1717], ["Si", 0.0, 0.75, 0.1717], ["Si", 0.25, 0.5, 0.1717], ["Si", 0.5, 0.25, 0.1717], ["Si", 0.75, 0.0, 0.1717], ["Si", 0.5, 0.75, 0.1717], ["Si", 0.75, 0.5, 0.1717], ["Si", 0.125, 0.125, 0.1288], ["Si", 0.375, 0.375, 0.1288], ["Si", 0.125, 0.625, 0.1288], ["Si", 0.375, 0.875, 0.1288], ["Si", 0.625, 0.125, 0.1288], ["Si", 0.875, 0.375, 0.1288], ["Si", 0.625, 0.625, 0.1288], ["Si", 0.875, 0.875, 0.1288], ["Si", 0.0042, 0.9972, 0.0868], ["Si", 0.2536, 0.2517, 0.0833], ["Si", 0.0061, 0.4962, 0.0829], ["Si", 0.2528, 0.7467, 0.0856], ["Si", 0.5023, 0.9987, 0.0853], ["Si", 0.7537, 0.2501, 0.0864], ["Si", 0.4999, 0.5007, 0.0893], ["Si", 0.7531, 0.746, 0.0842], ["Si", 0.1286, 0.3736, 0.0354], ["Si", 0.3934, 0.1339, 0.0413], ["Si", 0.1317, 0.8732, 0.0432], ["Si", 0.3814, 0.62, 0.0442], ["Si", 0.6276, 0.3831, 0.0481], ["Si", 0.8867, 0.131, 0.0445], ["Si", 0.6203, 0.8694, 0.0414], ["Si", 0.8912, 0.6287, 0.0393], ["Si", 0.0358, 0.2082, 0.9954], ["Si", 0.2535, 0.0115, 0.0064], ["Si", 0.9861, 0.7866, 0.9956], ["Si", 0.2833, 0.4851, 0.998], ["Si", 0.4973, 0.2894, 0.9996], ["Si", 0.7725, 0.9872, 0.0094], ["Si", 0.5267, 0.7108, 0.9987], ["Si", 0.743, 0.5126, 0.0055], ["O", 0.731, 0.3745, 0.7807], ["Si", 0.6784, 0.3846, 0.5949], ["Si", 0.3619, 0.525, 0.5462], ["O", 0.3871, 0.2538, 0.6267], ["O", 0.1509, 0.2794, 0.6165], ["Si", 0.9471, 0.1564, 0.8244], ["Hf", 0.2305, 0.1211, 0.7951], ["Hf", 0.3119, 0.9552, 0.9066], ["O", 0.8375, 0.9291, 0.7472], ["O", 0.6617, 0.3942, 0.4759], ["O", 0.2163, 0.8924, 0.8167], ["O", 0.5365, 0.1684, 0.684], ["O", 0.3255, 0.4454, 0.8182], ["O", 0.2194, 0.2615, 0.4798], ["O", 0.3836, 0.3791, 0.9849], ["Si", 0.3386, 0.2309, 0.8922], ["O", 0.4674, 0.8461, 0.6832], ["Si", 0.3283, 0.8718, 0.7811], ["Si", 0.833, 0.3054, 0.7523], ["O", 0.1459, 0.0443, 0.8995], ["O", 0.8654, 0.6202, 0.6988], ["O", 0.5579, 0.4669, 0.8303], ["Si", 0.457, 0.0906, 0.5082], ["O", 0.4385, 0.7886, 0.7971], ["Si", 0.1787, 0.654, 0.482], ["Si", 0.3373, 0.6567, 0.9239], ["O", 0.4491, 0.9242, 0.8626], ["O", 0.2694, 0.4361, 0.6588], ["O", 0.7582, 0.2125, 0.7218], ["Si", 0.0916, 0.1831, 0.9061], ["O", 0.1039, 0.5469, 0.7101], ["O", 0.7497, 0.0683, 0.6553], ["Si", 0.535, 0.8407, 0.833], ["O", 0.3922, 0.1217, 0.9192], ["O", 0.2518, 0.2724, 0.7635], ["Si", 0.7199, 0.9682, 0.9236], ["O", 0.4276, 0.3461, 0.8859], ["O", 0.7323, 0.8096, 0.6618], ["O", 0.8353, 0.6396, 0.5304], ["O", 0.017, 0.5304, 0.5684], ["O", 0.017, 0.7773, 0.9442], ["Si", 0.6755, 0.1146, 0.6966], ["Si", 0.2746, 0.3543, 0.6171], ["Si", 0.5993, 0.7705, 0.682], ["O", 0.3919, 0.5835, 0.8831], ["O", 0.7422, 0.2794, 0.8958], ["O", 0.3254, 0.4903, 0.7364], ["O", 0.4051, 0.6252, 0.582], ["O", 0.268, 0.7738, 0.9063], ["O", 0.6501, 0.8434, 0.9344], ["O", 0.9136, 0.3998, 0.7254], ["Si", 0.071, 0.167, 0.5995], ["O", 0.677, 0.7524, 0.4843], ["O", 0.9707, 0.4805, 0.4888], ["O", 0.478, 0.0027, 0.4677], ["O", 0.3044, 0.6579, 0.6773], ["O", 0.0245, 0.2223, 0.8608], ["O", 0.8358, 0.6915, 0.8989], ["O", 0.5601, 0.6595, 0.651], ["Si", 0.4039, 0.1708, 0.6665], ["O", 0.1148, 0.0477, 0.6273], ["Si", 0.5426, 0.614, 0.6021], ["O", 0.2575, 0.5664, 0.9547], ["O", 0.8146, 0.115, 0.8381], ["Si", 0.1685, 0.01, 0.6722], ["O", 0.7838, 0.4207, 0.9662], ["O", 0.4809, 0.4727, 0.5221], ["O", 0.0313, 0.83, 0.7709], ["O", 0.7381, 0.1697, 0.4708], ["Si", 0.5624, 0.353, 0.5107], ["O", 0.6489, 0.0523, 0.8891], ["O", 0.9011, 0.6805, 0.6206], ["O", 0.7613, 0.8714, 0.5476], ["O", 0.1242, 0.5816, 0.4418], ["O", 0.8578, 0.9348, 0.9058], ["O", 0.9765, 0.4654, 0.6478], ["Si", 0.975, 0.8999, 0.7295], ["Si", 0.9652, 0.5081, 0.6963], ["O", 0.105, 0.0566, 0.4725], ["O", 0.6272, 0.4895, 0.9116], ["O", 0.71, 0.2747, 0.6272], ["Si", 0.8616, 0.7361, 0.6655], ["O", 0.3174, 0.9351, 0.9685], ["O", 0.6509, 0.6245, 0.9849], ["O", 0.7943, 0.1085, 0.569], ["O", 0.5983, 0.727, 0.8563], ["O", 0.5715, 0.5979, 0.4384], ["O", 0.2643, 0.5721, 0.5131], ["O", 0.0413, 0.0394, 0.8104], ["Si", 0.0661, 0.8853, 0.8169], ["O", 0.6457, 0.9035, 0.8031], ["O", 0.6413, 0.7691, 0.7321], ["O", 0.1479, 0.1091, 0.9903], ["O", 0.3856, 0.4033, 0.4399], ["O", 0.063, 0.6991, 0.5107], ["O", 0.3002, 0.4131, 0.5727], ["O", 0.8761, 0.356, 0.4338], ["Si", 0.7967, 0.1569, 0.616], ["O", 0.0766, 0.0092, 0.7143], ["O", 0.965, 0.8278, 0.6852], ["O", 0.8806, 0.9624, 0.4754], ["Si", 0.2469, 0.5334, 0.6961], ["Si", 0.7251, 0.7374, 0.533], ["O", 0.9969, 0.2148, 0.9446], ["Si", 0.6817, 0.3664, 0.9323], ["O", 0.2355, 0.8821, 0.6635], ["Si", 0.1823, 0.1379, 0.5064], ["O", 0.7956, 0.4735, 0.5939], ["O", 0.2062, 0.2786, 0.9098], ["Si", 0.3269, 0.7973, 0.6907], ["O", 0.7289, 0.0527, 0.9655], ["Hf", 0.7424, 0.0303, 0.517], ["Si", 0.6982, 0.1703, 0.8646], ["O", 0.4869, 0.3338, 0.7673], ["Si", 0.9311, 0.8045, 0.9026], ["O", 0.3544, 0.0156, 0.7701], ["Si", 0.3461, 0.3866, 0.7718], ["O", 0.2868, 0.1047, 0.6847], ["O", 0.6437, 0.3178, 0.5517], ["O", 0.4653, 0.6993, 0.9496], ["O", 0.2783, 0.8073, 0.7389], ["O", 0.6299, 0.0067, 0.7271], ["Si", 0.4273, 0.4657, 0.856], ["O", 0.5837, 0.2796, 0.9574], ["O", 0.308, 0.1729, 0.8445], ["O", 0.2628, 0.7708, 0.4692], ["O", 0.6315, 0.679, 0.5685], ["O", 0.5653, 0.0451, 0.5383], ["O", 0.9359, 0.2345, 0.7811], ["Hf", 0.6585, 0.6715, 0.9105], ["O", 0.9391, 0.197, 0.6202], ["O", 0.0952, 0.153, 0.5492], ["Si", 0.9708, 0.5882, 0.5232], ["O", 0.5637, 0.4671, 0.6096], ["O", 0.0099, 0.8219, 0.8576], ["O", 0.3118, 0.0781, 0.5226], ["O", 0.8726, 0.8833, 0.9952], ["Si", 0.5974, 0.3501, 0.8019], ["Si", 0.9225, 0.5367, 0.607], ["O", 0.6047, 0.2241, 0.8293], ["O", 0.4774, 0.2368, 0.4982], ["Si", 0.6901, 0.8969, 0.7547]]}, "definitions": "The barrier for holes is the channel's valence edge less the insulator's, and that for electrons is the insulator's conduction edge less the channel's. By our own rule, the glass's valence edge passes over one filled level for every 20 anions, which in oxides usually puts it 0.2 to 0.7 eV under the highest, and with nitrogen can put it further. Its conduction edge passes over up to as many empty levels that are spread over fewer than ten atoms.", "run_times": ["r²SCAN and HSE06 on the channel's crystal in our DFT code (8 atoms): 26 s on 16 vCPUs (Intel Xeon).", "melt, quench and vibrations of the glass with PET-MAD, 6 runs (114 atoms): 2,569 to 2,647 s each on 4 vCPUs (AMD EPYC).", "r²SCAN relaxation of the glass in our DFT code, 6 runs (114 atoms): 123 to 323 s each on 16 vCPUs (AMD EPYC, Intel Xeon).", "levels of the glass in our DFT code, once with HSE06 and twice with dielectric-dependent PBE0, 6 runs (114 atoms): 223 to 369 s each on 16 vCPUs (AMD EPYC, Intel Xeon).", "melt and quench of the insulator on the channel with PET-MAD, 10 runs (230 atoms): 730 to 1,967 s each on 16 vCPUs (AMD EPYC, Intel Xeon).", "r²SCAN relaxation of the stack in our DFT code, 10 runs (230 atoms): 109 to 243 s each on 16 vCPUs (AMD EPYC, Intel Xeon)."]}